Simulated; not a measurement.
{"material": "amorphous Si₅₁Ca₄₉ oxynitride with 26% N", "nominal_atomic_percent": {"Ca": 20.97, "N": 14.87, "O": 42.33, "Si": 21.83}, "how_its_cells_were_made": "The learned potential PET-MAD-S 1.6 cooled 6 melts of about 101 atoms (starting temperature 3800 to 4200 K) at 83 to 93 K/ps, with its pressure corrected to DFT's, to 45% of their starting temperature, and then to 300 K in a few ps. VASP, in r²SCAN+rVV10 without spin, then relaxed each glass's atoms and volume at 0 K. Springs kept the hot anions from pairing. So fast a quench leaves more disorder than a real glass has, and the composition may really crystallise or unmix.", "cell": "Number 2 of 6. One cell's values scatter about the glass's.", "atoms_in_the_cell": {"Ca": 22, "N": 16, "O": 44, "Si": 23}, "structure": {"method": "A learned potential's quench, last relaxed in r²SCAN+rVV10 by our DFT code.", "cubic_cell_side_angstrom": 11.162, "positions_angstrom": {"Ca": [[3.7, 1.87, 5.25], [3.29, 3.83, 8.62], [3.67, 2.51, 0.52], [3.33, 6.72, 1.55], [9.79, 0.9, 10.69], [0.69, 5.61, 6.86], [0.2, 6.62, 2.8], [7.57, 9.32, 10.99], [2.28, 10.21, 3.6], [6.37, 7.1, 4.23], [2.2, 9.16, 7.48], [1.56, 9.52, 0.03], [4.97, 7.29, 9.6], [8.74, 9.96, 4.84], [11.11, 1.65, 2.83], [9.66, 3.96, 5.08], [10.04, 8.92, 7.83], [5.01, 0.06, 9.45], [0.07, 4.37, 10.99], [6.7, 5.19, 6.57], [5.23, 9.83, 6.2], [7.07, 1.12, 1.57]], "N": [[7.44, 3.64, 8.47], [4.82, 4.57, 1.69], [6.19, 0.97, 7.6], [9.03, 7.51, 3.27], [8.68, 7.24, 0.42], [7.38, 2.93, 5.78], [8.77, 1.21, 7.7], [6.55, 5.43, 10.65], [7.82, 9.74, 7.4], [5.12, 5.01, 4.8], [7.21, 0.6, 3.92], [0.3, 6.86, 10.93], [10.24, 3.0, 9.16], [7.44, 7.55, 9.15], [3.18, 3.79, 3.8], [8.64, 2.76, 3.33]], "O": [[8.81, 10.71, 1.24], [9.72, 4.79, 7.25], [1.82, 7.97, 3.43], [10.74, 8.72, 1.42], [10.77, 6.06, 4.9], [4.49, 11.09, 4.3], [4.79, 0.57, 0.5], [6.49, 9.33, 4.48], [10.49, 10.58, 3.39], [11.1, 1.89, 6.56], [3.19, 8.83, 5.52], [8.17, 5.78, 5.04], [0.43, 3.68, 3.7], [0.44, 10.33, 6.5], [4.27, 7.38, 3.48], [5.23, 9.15, 11.08], [0.95, 7.52, 8.27], [9.45, 8.07, 5.91], [0.19, 0.67, 8.86], [5.79, 2.73, 3.46], [0.21, 0.0, 1.0], [6.99, 6.02, 2.09], [1.71, 5.19, 1.87], [9.92, 2.72, 0.97], [1.63, 0.91, 4.73], [2.28, 0.88, 7.25], [2.46, 2.0, 9.7], [6.33, 7.52, 6.57], [7.48, 0.04, 9.84], [1.61, 5.18, 9.25], [5.11, 3.13, 10.02], [9.12, 5.33, 9.8], [2.47, 10.52, 9.35], [5.15, 5.17, 8.41], [7.39, 3.55, 1.13], [2.62, 6.23, 5.33], [5.89, 10.23, 2.15], [2.96, 3.93, 6.46], [1.82, 2.56, 1.76], [10.03, 9.16, 10.12], [2.81, 7.42, 10.27], [3.2, 9.78, 1.55], [9.44, 5.12, 1.9], [5.34, 9.12, 8.31]], "Si": [[9.34, 6.87, 4.85], [5.98, 10.66, 3.74], [1.85, 0.78, 8.89], [7.58, 0.05, 8.17], [6.08, 4.25, 9.39], [1.76, 3.82, 2.79], [10.33, 1.78, 8.03], [7.27, 2.26, 4.24], [3.48, 4.81, 5.21], [1.42, 6.75, 9.68], [8.54, 6.56, 2.02], [4.85, 4.11, 3.35], [10.24, 7.95, 0.01], [4.67, 10.18, 1.04], [6.85, 8.41, 7.82], [8.88, 3.54, 1.9], [0.97, 0.65, 6.17], [10.27, 10.27, 1.84], [6.35, 4.85, 1.09], [9.14, 4.17, 8.62], [7.32, 2.24, 7.29], [3.02, 7.6, 4.45], [7.95, 6.4, 10.22]]}}, "density": {"method": "The volume that VASP's r²SCAN+rVV10 gave after the learned potential's quench.", "known_error": "It was 4% from the measured density (root mean square) in 45 oxide glasses and dense films.", "g_per_cm3": 2.93}, "thermal_conductivity": {"method": "Calculated by the harmonic theory of Allen and Feldman, in r²SCAN+rVV10 without spin, by our plane-wave PAW DFT code. That relaxed the cell's atoms again at its volume, to 0.003 eV/Å, and found its force constants by perturbation theory, at 500 eV and Γ. They were interpolated to 4×4×4 wavevectors, with the long-ranged forces of the Born charges. A mode's diffusivity sums its couplings to the others by the heat flux, and we gave that sum's delta function a Gaussian's standard deviation of 1.2 meV, which is four spacings of the lower half of the modes. The modes have Bose–Einstein statistics, and the structure is frozen at every temperature. Anharmonicity, the long free paths of sound waves, any electrons' heat and a film's interfaces are left out.", "known_error": "It usually reads low, and it failed its check on films. For about 55 bulk oxide glasses at room temperature, it gave a median 0.8 of the measured value, and 0.65 to 1.1 for eight in ten. About a quarter of those were measured as diffusivities, which we multiplied by our own heat capacities. For 19 oxide and nitride films the median was 0.8 too, but that range was 0.5 to 1.6, and it predicted the changes between one laboratory's films no better than assuming none. In–Zn and In–Ga–Zn oxides read 0.45 to 0.75, and no oxide of Hf or Zr could be checked. Other temperatures are nearly unchecked, and the cold values can be much lower still, as Si₃N₄'s was at 100 K.", "at_300_k_w_per_m_k": 0.857, "along_x_y_and_z_at_300_k_w_per_m_k": [0.788, 0.906, 0.878], "by_temperature_w_per_m_k": {"100 K": 0.457, "150 K": 0.624, "200 K": 0.732, "250 K": 0.805, "300 K": 0.857, "400 K": 0.925, "500 K": 0.965, "600 K": 0.991}}, "dielectric_response": {"method": "Perturbation theory in r²SCAN+rVV10 by our DFT code, on a shifted 2×2×2 mesh, with the ions' part from the harmonic modes at Γ. One soft mode can dominate that part in a cell.", "known_error": "These weren't themselves checked against measurements. In 356 oxide cells both constants were a median 2% above those of a method in VASP, whose static constant erred by about 25% against measured oxides. That one was 1.6 to 1.8 times too high for five of nine films with much La or Zr, and only 0.4 to 0.6 of the four highest measured constants, those of Nb₂O₅, SrTa₂O₆, LaLuO₃ and a bismuth borate.", "electronic_dielectric_constant": 3.11, "static_dielectric_constant": 11.1, "mean_born_charges_e": {"Ca": 2.38, "N": -2.24, "O": -1.92, "Si": 2.96}}, "run_times": ["r²SCAN+rVV10 relaxation, perturbation theory with a field and Allen–Feldman sums in our DFT code (105 atoms): 509 s on 16 vCPUs (AMD EPYC)."]}